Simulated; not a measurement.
{"formula": "Ba2SiAs3", "space_group": "Cmce", "property": "orbital make-up of the electronic states", "method": {"name": "r²SCAN+rVV10, with Löwdin's projections of the states", "program": "our DFT code", "known_error": "In our tests on 61 crystals, our DFT code and VASP agreed within 0.05 eV on a centre and 1 point on a share nine times in ten, but another choice of orbitals often changes a share by 10 to 60% of itself, and typically moves a centre by 0.1 eV, or by 0.3 for an early metal's d and 0.7 for a metal's p."}, "notes": ["Our DFT code projects the states on free atoms' orbitals, made orthogonal by Löwdin's method, and our own script averages over energy, so counts and shares are approximate.", "A shell's centre is the mean energy of the middle 80% of its filled states, over all its element's atoms, and its marks are the means around their 10% and 90% points. Its count includes its share of the bonds, so a formally empty shell has one too.", "Energies are from the Fermi level, and states are counted down to −17 eV. A shell may have gaps between its marks, so its centre is a mean and needn't be a level. Weight in a distant band can pull a mark far out, and the centre too.", "Densities of states are of both spins, and are converged to about 5%, except beside narrow peaks and in dips. Those at the Fermi level are averaged over about 0.1 eV, so beside a steep edge they take in its tail.", "The rest of the states lies in shells that aren't named, such as most elements' outer s, or in no orbital, as between the atoms. Most metals' empty p shells aren't projected on, so their neighbours' counts and shares take in part of that weight.", "The empty d shell of Ba is projected on for the shares, and not for the counts.", "The d shell of Ba is wide enough to take in part of the neighbours' states, so its weight at the Fermi level can be too high.", "These states are calculated without spin–orbit coupling, which would split Ba 5p."], "structure": {"cell": {"a": 6.506, "b": 13.76, "c": 15.853}, "sites": [["Ba", "8f", 0, 0.0538, 0.1558], ["Ba", "8f", 0, 0.1431, 0.5622], ["Si", "8f", 0, 0.2446, 0.3474], ["As", "8e", 0.25, 0.3197, 0.25], ["As", "8f", 0, 0.0794, 0.3628], ["As", "8f", 0, 0.1484, 0.9605]], "relaxed_in": "r²SCAN+rVV10", "starting_structure": "a calculated one from the Alexandria database"}, "values": {"filled_shells": {"Ba 5p": {"electrons_per_atom": 6.0, "centre_eV": -12.88, "lower_mark_eV": -13.3, "upper_mark_eV": -11.9}, "Si 3p": {"electrons_per_atom": 2.5, "centre_eV": null, "lower_mark_eV": null, "upper_mark_eV": -1.8}, "As 4s": {"electrons_per_atom": 1.7, "centre_eV": -9.75, "lower_mark_eV": -12.3, "upper_mark_eV": -4.9}, "As 4p": {"electrons_per_atom": 4.2, "centre_eV": -1.63, "lower_mark_eV": -5.1, "upper_mark_eV": -0.3}}, "states_at_the_fermi_level_per_eV_per_atom": 0.34, "mean_states_per_eV_per_atom_in_ranges_from_the_fermi_level": {"−1.5 to 0 eV": 0.88, "−0.3 to 0 eV": 0.59, "0 to 0.3 eV": 0.22, "0 to 1.5 eV": 0.096}, "shares_at_the_fermi_level_percent": {"As 4p": 82, "Ba 5d": 11, "Si 3p": 1, "As 4s": 1, "the rest": 4}, "states_at_the_fermi_level_per_eV_per_atom_of_its_element": {"Ba 5d": 0.11, "Si 3p": 0.025, "As 4s": 0.008, "As 4p": 0.56}}, "ground_state": {"method": "r²SCAN+rVV10", "program": "our DFT code", "energy_above_hull_meV_per_atom": 50, "magnetic_order": "none"}, "notes_on_the_results": {"notes": ["Part of Si 3p lies far down, among the s bands, which pull its lower mark down to −10.5 eV, and can pull its centre too, which comes out at −4.74 eV, so neither is given as a value.", "Within 1.5 eV of the Fermi level the density of states, per eV and atom and averaged over about 0.1 eV, is highest (1.14) at −0.45 eV. It stays above half of that from −1.33 to −0.12 eV. Within 1.5 eV of the Fermi level it is lowest (0.050) at +0.65 eV."]}, "run_times": {"this_property": ["Our DFT code, r²SCAN+rVV10 single point with density of states, 2 runs (24 atoms, 108 k-points, 605-point k-mesh for the density of states): 1.8 to 2.2 min each on 16 vCPUs (AMD EPYC).", "Of these, the runs added for the analysis of the shells (methods run: r²SCAN+rVV10) used 29 vCPU-minutes.", "Of these, the runs added for the analysis of the Fermi level (methods run: r²SCAN+rVV10) used 35 vCPU-minutes.", "A calculation may also rest on runs that weren't added for it."]}}